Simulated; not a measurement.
{"formula": "AgInZrS4", "space_group": "Imma", "property": "infrared spectrum", "method": {"name": "r²SCAN, from the harmonic vibrations at Γ and the Born charges", "program": "dft", "known_error": "In our tests of r²SCAN on 200 measured infrared and Raman lines of 41 crystals, half of the frequencies were within 1.6% and nine in ten within 7%, soft ones worst, but no intensity was compared with a measurement."}, "notes": ["By symmetry, the optical modes are 5Ag + 2B1g + 4B2g + 4B3g, seen in Raman spectra alone; 8B1u + 6B2u + 6B3u, seen in infrared spectra alone; and 4Au, seen in neither.", "Only a few kinds of bond are examined in naming a mode's motion, so it may also stretch others.", "The lines are at their harmonic, transverse frequencies. Stability away from Γ wasn't calculated. Intensities are areas, averaged over directions and for a mole of the formula as it's written. A relative one has the largest as 100, and is null where symmetry forbids the line. Brackets give the direction of the field that is absorbed. Only the main shares of the kinetic energy are given.", "The remaining notes are on the crystal's structure and ground state.", "r²SCAN puts Cu's and Ag's filled d levels too high, so such a compound's gap is typically 0.6 to 1.1 eV too narrow, and can close."], "caution": "Some of these results are doubtful; see the notes after them.", "structure": {"cell": {"a": 7.541, "b": 7.606, "c": 11.089}, "sites": [["Ag", "4e", 0, 0.25, 0.621], ["In", "4a", 0, 0, 0], ["Zr", "4c", 0.25, 0.25, 0.25], ["S", "8h", 0, 0.0195, 0.2469], ["S", "8i", 0.2334, 0.25, 0.0151]], "relaxed_in": "r²SCAN", "starting_structure": "a calculated one from the Alexandria database"}, "values": {"infrared_active_lines": 20, "strongest_line_cm-1": 178, "its_intensity_km_per_mol": 714, "total_intensity_km_per_mol": 4081, "highest_polar_longitudinal_frequency_cm-1": 349, "lines": [{"frequency_cm-1": 32, "symmetry": "B2u (∥ b)", "relative_intensity": 2, "raman_active": false, "kinetic_energy": "In 77%"}, {"frequency_cm-1": 44, "symmetry": "B3u (∥ a)", "relative_intensity": 2, "raman_active": false, "kinetic_energy": "Zr 63%, In 23%"}, {"frequency_cm-1": 54, "symmetry": "Au", "relative_intensity": null, "raman_active": false, "kinetic_energy": "Zr 63%, In 23%"}, {"frequency_cm-1": 56, "symmetry": "B2u (∥ b)", "relative_intensity": 0, "raman_active": false, "kinetic_energy": "Ag 51%, In 33%, S 16%"}, {"frequency_cm-1": 57, "symmetry": "B3u (∥ a)", "relative_intensity": 5, "raman_active": false, "kinetic_energy": "Ag 49%, Zr 40%"}, {"frequency_cm-1": 60, "symmetry": "B1u (∥ c)", "relative_intensity": 1, "raman_active": false, "kinetic_energy": "In 64%, Zr 26%"}, {"frequency_cm-1": 70, "symmetry": "Au", "relative_intensity": null, "raman_active": false, "kinetic_energy": "In 61%, Zr 28%"}, {"frequency_cm-1": 73, "symmetry": "B1u (∥ c)", "relative_intensity": 3, "raman_active": false, "kinetic_energy": "Ag 47%, In 23%, Zr 21%"}, {"frequency_cm-1": 74, "symmetry": "B3g", "relative_intensity": null, "raman_active": true, "kinetic_energy": "Ag 95%"}, {"frequency_cm-1": 75, "symmetry": "B2g", "relative_intensity": null, "raman_active": true, "kinetic_energy": "Ag 97%"}, {"frequency_cm-1": 79, "symmetry": "Ag", "relative_intensity": null, "raman_active": true, "kinetic_energy": "Ag 96%"}, {"frequency_cm-1": 125, "symmetry": "B2u (∥ b)", "relative_intensity": 19, "raman_active": false, "kinetic_energy": "S 46%, In 33%"}, {"frequency_cm-1": 141, "symmetry": "B3u (∥ a)", "relative_intensity": 81, "raman_active": false, "kinetic_energy": "Zr 42%, Ag 23%, S 22%"}, {"frequency_cm-1": 142, "symmetry": "B1u (∥ c)", "relative_intensity": 95, "raman_active": false, "kinetic_energy": "S 48%, In 34%"}, {"frequency_cm-1": 154, "symmetry": "B3g", "relative_intensity": null, "raman_active": true, "kinetic_energy": "S 97%"}, {"frequency_cm-1": 169, "symmetry": "B2u (∥ b)", "relative_intensity": 2, "raman_active": false, "kinetic_energy": "S 60%, Zr 23%"}, {"frequency_cm-1": 177, "symmetry": "B1g", "relative_intensity": null, "raman_active": true, "kinetic_energy": "S 100%"}, {"frequency_cm-1": 178, "symmetry": "B3u (∥ a)", "relative_intensity": 100, "raman_active": false, "kinetic_energy": "S 67%, Zr 23%", "motion": "stretches Zr–S"}, {"frequency_cm-1": 178, "symmetry": "B1u (∥ c)", "relative_intensity": 30, "raman_active": false, "kinetic_energy": "S 41%, Zr 28%, In 27%"}, {"frequency_cm-1": 186, "symmetry": "Ag", "relative_intensity": null, "raman_active": true, "kinetic_energy": "S 98%"}, {"frequency_cm-1": 189, "symmetry": "B2g", "relative_intensity": null, "raman_active": true, "kinetic_energy": "S 100%"}, {"frequency_cm-1": 205, "symmetry": "B3u (∥ a)", "relative_intensity": 56, "raman_active": false, "kinetic_energy": "S 78%, In 19%", "motion": "stretches Zr–S"}, {"frequency_cm-1": 206, "symmetry": "B1u (∥ c)", "relative_intensity": 2, "raman_active": false, "kinetic_energy": "Zr 69%, S 16%"}, {"frequency_cm-1": 218, "symmetry": "Au", "relative_intensity": null, "raman_active": false, "kinetic_energy": "S 84%", "motion": "stretches Zr–S"}, {"frequency_cm-1": 229, "symmetry": "B2u (∥ b)", "relative_intensity": 64, "raman_active": false, "kinetic_energy": "S 71%, In 25%"}, {"frequency_cm-1": 231, "symmetry": "B1g", "relative_intensity": null, "raman_active": true, "kinetic_energy": "S 100%", "motion": "stretches Zr–S"}, {"frequency_cm-1": 261, "symmetry": "B3g", "relative_intensity": null, "raman_active": true, "kinetic_energy": "S 100%"}, {"frequency_cm-1": 261, "symmetry": "Ag", "relative_intensity": null, "raman_active": true, "kinetic_energy": "S 99%", "motion": "stretches Zr–S"}, {"frequency_cm-1": 263, "symmetry": "B1u (∥ c)", "relative_intensity": 37, "raman_active": false, "kinetic_energy": "S 90%", "motion": "stretches Zr–S"}, {"frequency_cm-1": 268, "symmetry": "B2g", "relative_intensity": null, "raman_active": true, "kinetic_energy": "S 98%", "motion": "stretches Ag–S and Zr–S"}, {"frequency_cm-1": 268, "symmetry": "Au", "relative_intensity": null, "raman_active": false, "kinetic_energy": "S 91%"}, {"frequency_cm-1": 296, "symmetry": "B3g", "relative_intensity": null, "raman_active": true, "kinetic_energy": "S 98%", "motion": "stretches Ag–S"}, {"frequency_cm-1": 307, "symmetry": "B2u (∥ b)", "relative_intensity": 51, "raman_active": false, "kinetic_energy": "S 69%, Zr 26%", "motion": "stretches Zr–S"}, {"frequency_cm-1": 308, "symmetry": "B3u (∥ a)", "relative_intensity": 3, "raman_active": false, "kinetic_energy": "S 80%", "motion": "stretches Ag–S and Zr–S"}, {"frequency_cm-1": 310, "symmetry": "Ag", "relative_intensity": null, "raman_active": true, "kinetic_energy": "S 98%", "motion": "stretches Ag–S"}, {"frequency_cm-1": 316, "symmetry": "B1u (∥ c)", "relative_intensity": 15, "raman_active": false, "kinetic_energy": "S 78%", "motion": "stretches Ag–S and Zr–S"}, {"frequency_cm-1": 325, "symmetry": "B2g", "relative_intensity": null, "raman_active": true, "kinetic_energy": "S 99%", "motion": "stretches Zr–S"}, {"frequency_cm-1": 347, "symmetry": "B1u (∥ c)", "relative_intensity": 1, "raman_active": false, "kinetic_energy": "S 87%", "motion": "stretches Zr–S and Ag–S"}, {"frequency_cm-1": 355, "symmetry": "Ag", "relative_intensity": null, "raman_active": true, "kinetic_energy": "S 100%", "motion": "stretches Ag–S and Zr–S"}]}, "ground_state": {"method": "r²SCAN", "program": "dft", "energy_above_hull_meV_per_atom": 17, "magnetic_order": "none"}, "notes_on_the_results": {"notes": ["The second strongest line, at 142 cm⁻¹, is 95% as strong as the strongest, so a small error could make them change places.", "The Born charges, as means over directions and each element's atoms, are 1.09 for Ag, 3.39 for In, 5.75 for Zr and −2.56 for S. A line's dipole needn't follow from the mean Born charges, since their principal values run from 2.14 to 5.34 for In, from 4.11 to 7.98 for Zr and from −3.70 to −1.88 for S."]}, "run_times": {"this_property": ["r²SCAN DFPT Γ-point phonons, permittivity and Born charges with their ground state (14 atoms, 72 k-points, 6×6×6 k-mesh for the density and further k-points of its own for the field's response): 4.3 min on 16 vCPUs (Intel Xeon)."]}}